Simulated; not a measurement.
{"formula": "BaAgNpO5", "space_group": "C2/c", "property": "refractive index and optical absorption", "method": {"name": "r²SCAN by independent particles, moved to HSE06's gap, without excitons, local fields, phonons or spin–orbit coupling", "program": "dft", "known_error": "In our tests on 54 crystals with direct gaps over 1.2 eV, it missed the refractive index measured below the gap by 3% on average, while Abbe numbers were about a quarter too high, and absorption near the edge was often only half the measured."}, "notes": ["The onsets share the error of HSE06's gap. In our three tests on gaps that end in an empty f level, HSE06 without spin–orbit coupling lay 0 to 1.1 eV above the measured optical gap.", "Coordinates of k are in the reciprocal axes of the conventional cell.", "The remaining notes are on the crystal's structure and ground state.", "Where empty 5f levels set the gap, that in r²SCAN can be far narrower than a hybrid functional's, and we haven't tested it against measurement.", "With spin–orbit coupling a gap in r²SCAN is usually too narrow, so it needn't be nearer the real one than the gap without."], "caution": "Some of these results are doubtful; see the notes after them.", "values": {"refractive_index_at_long_wavelengths": 2.15, "electronic_permittivity": 4.61, "refractive_index_at_589_nm": 2.3, "refractive_index_at_589_nm_by_polarisation": {"at 19° from a": 2.21, "at 45° from c": 2.32, "along b": 2.36}, "birefringence_at_long_wavelengths": 0.081, "birefringence_at_589_nm": 0.153, "abbe_number": null, "onset_of_direct_absorption_at_1_per_μm_eV": 2.47, "onset_above_band_gap_eV": 0.06, "onset_of_direct_absorption_at_10_per_μm_eV": 3.03, "direct_absorption_at_589_nm_per_μm": 0, "efficiency_of_an_ideal_solar_cell_0.5_μm_thick_by_direct_absorption_percent": 10.7}, "structure": {"cell": {"a": 7.8, "b": 9.948, "c": 8.154, "beta": 116.14}, "sites": [["Ag", "4e", 0, 0.0178, 0.25], ["Ba", "4e", 0, 0.4283, 0.25], ["Np", "4c", 0.25, 0.25, 0], ["O", "4e", 0, 0.7038, 0.25], ["O", "8f", 0.0939, 0.2005, 0.1133], ["O", "8f", 0.2194, 0.4444, 0.0614]], "relaxed_in": "r²SCAN", "starting_structure": "a calculated one from the Alexandria database"}, "ground_state": {"method": "r²SCAN", "program": "dft", "energy_above_hull_meV_per_atom": 97, "magnetic_order": "none"}, "notes_on_the_results": {"notes": ["Every transition is moved up by 1.56 eV, which makes the least direct gap 2.43 eV, as in HSE06. That is also its band gap, to within 0.02 eV.", "The transition across r²SCAN's least direct gap, at a point near k = (0.55, 0, −0.31), is forbidden or nearly so: its Kane energy 2|p|²/m is under 0.01 eV. No transition at that point up to 3.0 eV higher has a mean Kane energy of 1 eV.", "Some polarisation reaches 1 per μm at 2.44 eV, and at 3.02 eV all of them do, a spread of 0.58 eV. The first polarisation lies perpendicular to the ab plane and the last at 30° from c, 54° apart. In between, the strongest absorption falls back to 0.74 per μm, at 2.70 eV.", "Up to 9 eV, the mean ε₂, smoothed by 0.1 eV, has peaks of 4.3 at 3.8 eV, 2.6 at 5.4 eV, 3.4 at 7.0 eV and 4.3 at 7.8 eV.", "The mean index rises by 0.1409 from 656 to 486 nm, for an Abbe number of 9.2, which doesn't count, since the crystal absorbs at or near those wavelengths.", "Sunlight (AM1.5G) offers 7.3 mA/cm² above the band gap of 2.41 eV, of which a film 500 nm thick on a mirror, with no reflection at its front, absorbs 5.5. With only the radiative loss of a perfect absorber with that gap, a film's efficiency would be 10.7%. That is as uncertain as the absorption near the edge.", "The shift exceeds the gap that it corrects, so the strength of the absorption near the edge is uncertain. With an empty 5f shell, the real absorption can begin far under HSE06's gap. UO₃'s begins about 1 eV under it (Wei et al., Chem. Sci. 16, 6744, 2025), and uranyl salts absorb from 2.5 eV (Skrodzki et al., Sci. Rep. 8, 11629, 2018), though our HSE06 gives UO₂F₂ a gap of 5.0 eV. If p, d or f levels of Np form a band edge, spin–orbit coupling mixes them, which can brighten a weak or forbidden transition, though not one that parity forbids, and can shrink the spread between polarisations. r²SCAN misplaces the f levels of Np, so the transitions from or to them are unreliable.", "Spin–orbit coupling, which is left out, narrows the least direct gap by 0.27 eV, and may move the onsets by as much. A solar cell's efficiency could be far from this one."]}, "run_times": {"this_property": ["HSE06 single point with band energies (16 atoms, 63 k-points, bands at 6 k-points): 6.7 min on 16 vCPUs (Intel Xeon).", "r²SCAN single point with independent-particle optics, 2 runs (16 atoms, 144 k-points): 28 s (1 k-point for the optics, 57 empty bands) and 5.7 min (91 empty bands, k·p interpolation between the k-points) on 16 vCPUs (Intel Xeon).", "Together these used 3.4 vCPU-hours."]}}